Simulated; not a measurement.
{"formula": "ZnGa4Al4", "space_group": "I4/mmm", "property": "Bader charges", "method": {"name": "r²SCAN, with Bader's analysis of the density", "program": "our DFT code", "known_error": "In our tests on over 100 crystals, our DFT code's and VASP's mean charges of an element differed by 0.01 e in the median, and by about 0.3 e at most, in perchlorates, where our DFT code's match a calculation with all the electrons."}, "notes": ["A Bader charge is not an oxidation state: in a salt it's usually smaller, and in an alloy it also counts how the atoms share the space.", "Our own script averages the atoms' charges, and gives any maximum of the density on a bond between two like atoms of a non-metal or metalloid to those atoms.", "Electrons between the atoms, as in an electride, count as an atom's unless the density has a maximum there."], "values": {"mean_charges_e": {"Zn": -0.11, "Ga": -0.42, "Al": 0.44}, "mean_basin_volumes_Å3": {"Zn": 15.6, "Ga": 18.4, "Al": 14.4}}, "structure": {"cell": {"a": 8.637, "c": 3.942}, "sites": [["Zn", "2a", 0, 0, 0], ["Ga", "8h", 0.3348, 0.3348, 0], ["Al", "8i", 0.334, 0, 0]], "relaxed_in": "r²SCAN", "starting_structure": "a calculated one from the Alexandria database"}, "ground_state": {"method": "r²SCAN", "program": "our DFT code", "energy_above_hull_meV_per_atom": 96, "magnetic_order": "none"}, "run_times": {"this_property": ["Our DFT code, r²SCAN single point with Bader charges (9 atoms, 648 k-points): 17 s on 4 vCPUs (AMD EPYC)."]}}